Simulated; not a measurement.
{"formula": "V2AlC", "space_group": "P6_3/mmc", "property": "the phonon spectrum, its stability, and the vibrational entropy and zero-point energy", "method": {"name": "harmonic phonons, starting from the crystal as relaxed in r²SCAN", "program": "dft", "settings": {"functional": "PBEsol"}, "run_in": "PBEsol", "as_run": ["The crystal was first relaxed again in that method, from 11.82 to 11.68 Å³ per atom."], "by_quantity": ["standard entropy: PBEsol, harmonic, at 298 K, on the crystal relaxed again in that", "heat capacity: PBEsol, harmonic, at constant volume, at 298 K, on the crystal relaxed again in that", "highest phonon at Γ without LO–TO splitting: PBEsol, harmonic, on the crystal relaxed again in that"], "in_general": "Force constants come from frozen waves, after relaxing the crystal again if the functional is another, and the LO–TO splitting from Born charges. Anharmonicity is left out, so a structure that heat keeps stable can have imaginary modes. Soft modes depend strongly on the cell, and therefore on the functional. Nine in ten simple crystals' entropies lie within 6% of measured ones (76 tests; CRC Handbook; Robie and Hemingway, 1995). The DFT code gives the forces and Born charges. Our own scripts find the force constants and frequencies at the calculated wavevectors. phonopy interpolates between them, and the scripts sum over its modes."}, "notes": ["Dispersion: every mode's frequency in cm⁻¹ along three lines from Γ, in the reciprocal axes of the conventional cell, up to the wave that doubles the primitive cell. A point with * is interpolated."], "structure": {"cell": {"a": 2.885, "c": 13.116}, "sites": [["V", "4f", "1/3", "2/3", 0.5856], ["Al", "2c", "1/3", "2/3", 0.25], ["C", "2a", 0, 0, 0]], "relaxed_in": "r²SCAN", "starting_structure": "a calculated one from the Materials Project"}, "values": {"has_no_imaginary_phonon_by_PBEsol": true, "lowest_optical_phonon_at_Γ_(negative_if_imaginary)_by_PBEsol_in_cm⁻¹": 111, "highest_phonon_at_Γ_without_the_LO_shift_by_PBEsol_in_cm⁻¹": 722, "lowest_phonon_among_the_waves_that_double_the_cell_(negative_if_imaginary)_by_PBEsol_in_cm⁻¹": 69, "most_imaginary_phonon_(negative_or_0_if_there_is_none)_by_PBEsol_in_cm⁻¹": 0, "top_of_the_phonon_spectrum_by_PBEsol_in_cm⁻¹": 739, "mean_phonon_frequency_by_PBEsol_in_cm⁻¹": 382, "ratio_of_the_lowest_phonon_gap's_upper_edge_to_its_lower_(1_if_there_is_no_gap)_by_PBEsol": 1.69, "zero-point_energy_by_PBEsol_in_meV_per_atom": 71.0, "vibrational_entropy_at_298_K_by_PBEsol_in_J/(K·mol_of_atoms)": 16.5, "harmonic_heat_capacity_at_298_K_by_PBEsol_in_J/(K·mol_of_atoms)": 18.7}, "notes_on_the_results": {"notes": ["Harmonic phonons with PBEsol, by frozen waves at 8 distinct wavevectors, interpolated by phonopy from a superlattice that is at least 11 Å across. The crystal was first relaxed again in that method, from 11.82 to 11.68 Å³ per atom. The calculation is without spin, as the crystal had no moments in r²SCAN. The electrons are smeared by 0.15 eV, which weakens any anomaly that comes from the Fermi surface.", "Structure in PBEsol: {\"group\": \"P6_3/mmc\", \"cell\": {\"a\": 2.878, \"c\": 13.022}, \"sites\": [[\"V\", \"4f\", \"1/3\", \"2/3\", 0.5852], [\"Al\", \"2c\", \"1/3\", \"2/3\", 0.25], [\"C\", \"2a\", 0, 0, 0]]} Neighbours: V has 3 C at 2.00 Å, 3 Al at 2.71 Å and 9 V (3 at 2.77 and 6 at 2.88 Å). Al has 6 V at 2.71 Å and 6 Al at 2.88 Å [anticuboctahedron]. C has 6 V at 2.00 Å [CV₆ octahedron].", "Stability: no mode is imaginary at the wavevectors that were calculated, and the interpolation finds none between them, though it can miss a weak instability to a uniform strain.", "At Γ the optical modes are at 111 (×2), 162 (×2), 165, 195 (×2), 266, 267 (×2), 267 (×2), 355, 358, 389, 689, 689, 722 (×2) and 722 (×2) cm⁻¹. The whole spectrum's top is 739 cm⁻¹.", "On the zone's boundary, where a wave doubles the cell, the lowest mode at each point is 69 cm⁻¹ at A, 194 cm⁻¹ at M and 196 cm⁻¹ at L. The softest has 75% of its kinetic energy on V and 16% on Al, and moves the atoms mostly perpendicular to c.", "Branches, with each element's share of their kinetic energy: 18 from 0 to 394 cm⁻¹ (64% V, 33% Al); 2 from 664 to 689 cm⁻¹ (89% C, 11% V); 4 from 703 to 739 cm⁻¹ (93% C). The widest gap between them spans 270 cm⁻¹. The lowest gap runs from 394 to 664 cm⁻¹, and the frequency of its upper edge is 1.69 times that of its lower edge.", "The mean frequency is 382 cm⁻¹. By element it is 294 for V, 272 for Al and 666 for C. At 298 K the root-mean-square displacement along one axis, averaged over all directions, is 0.052 Å for V, 0.072 Å for Al and 0.059 Å for C.", "The zero-point energy is 71.0 meV per atom, and the vibrational free energy, with it, is 51 meV per atom at 298 K, −26 at 600 K and −183 at 1000 K. At 298 K the entropy is 16.5 and the heat capacity at constant volume 18.7 J/(K·mol of atoms), which is 75% of 3R. These leave out anharmonicity, thermal expansion and the electrons' part.", "Along (ζ, 0, 0), ζ = 0: 0 (×3), 111 (×2), 162 (×2), 165, 195 (×2), 266, 267 (×2), 267 (×2), 355, 358, 389, 689, 689, 722 (×2), 722 (×2); ζ = 1/8*: 83, 92, 130, 138, 139, 145, 169, 202, 219, 224, 263, 269, 271, 278, 287, 354, 359, 384, 688, 689, 712, 712, 716, 717; ζ = 1/4: 150, 158, 169, 185, 191, 218, 222, 243, 263, 263, 271, 277, 286, 301, 324, 355, 366, 369, 682, 682, 707, 708, 710, 712; ζ = 3/8*: 184, 196, 209, 224, 235, 253, 269, 270, 275, 278, 280, 299, 329, 339, 341, 346, 377, 379, 671, 672, 716, 716, 723, 724; ζ = 1/2: 194, 198, 239, 249, 255, 265, 267, 269, 277, 295, 300, 300, 324, 341, 350, 365, 383, 394, 664, 664, 720, 722, 736, 739.", "Along (ζ, ζ, 0), ζ = 0: as above; ζ = 1/6*: 155, 183, 192, 201, 217, 231, 235, 259, 265, 266, 282, 290, 299, 303, 332, 355, 362, 369, 682, 683, 704, 705, 713, 713; ζ = 1/4: 201, 231, 245, 257, 258, 265, 277, 277, 288, 292, 303, 312, 332, 337, 339, 355, 362, 373, 674, 676, 709 (×2), 731, 731; ζ = 1/3*: 235 (×2), 265, 270 (×2), 278, 296, 298 (×2), 305 (×2), 306, 349 (×2), 352, 353 (×2), 357, 675, 677, 724 (×2), 725 (×2); ζ = 1/2: 194, 198, 239, 249, 255, 265, 267, 269, 277, 295, 300, 300, 324, 341, 350, 365, 383, 394, 664, 664, 720, 722, 736, 739.", "Along (0, 0, ζ), ζ = 0: as above; ζ = 1/8*: 18 (×2), 26, 107 (×2), 159, 164 (×2), 195 (×2), 267 (×2), 267 (×2), 271, 347, 365, 389, 689, 689, 722 (×2), 722 (×2); ζ = 1/4*: 36 (×2), 52, 97 (×2), 145, 170 (×2), 192 (×2), 267 (×2), 267 (×2), 282, 336, 371, 387, 689, 689, 722 (×2), 722 (×2); ζ = 3/8*: 53 (×2), 78, 84 (×2), 125, 177 (×2), 188 (×2), 267 (×2), 267 (×2), 295, 324, 377, 385, 689, 689, 722 (×2), 722 (×2); ζ = 1/2: 69 (×4), 102 (×2), 183 (×4), 267 (×4), 310 (×2), 381 (×2), 689 (×2), 722 (×4)."]}, "run_times": {"this_calculation": ["PBEsol single point, 3 runs (8 atoms): from 6 s (128 k-points) to 10 s (1,600 k-points) on 4 vCPUs (Intel Xeon), summing to 26 s.", "PBEsol single point, 32 runs: from 12 s (8 atoms, 1,600 k-points) to 4.3 min (32 atoms, 400 k-points) on 16 vCPUs, summing to 42 min.", "PBEsol relaxation (8 atoms, 507 k-points, 6 steps): 10 s on 4 vCPUs (Intel Xeon).", "phonopy, phonon spectrum and thermal properties from given force constants (8 atoms): 2 s on 4 vCPUs (AMD EPYC).", "phonopy, phonon dispersion from given force constants (8 atoms): 1 s on 4 vCPUs (AMD EPYC).", "Together these used 11 vCPU-hours."]}}